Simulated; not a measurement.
{"formula": "C16H16Ag2F6N2O6S4", "space_group": "P-1", "property": "relaxed structure and formation energy", "method": {"name": "r²SCAN+rVV10", "program": "dft", "known_error": "On molecular and organic crystals with hydrogen in our tests, none with a Hubbard U, it put 14 formation energies 0.1 eV per atom below their measured enthalpies, and made volumes 5% too small, on average. Its competing phases and elements may have used any of our builds. Put on one zero, their energies agreed within 0.13 meV per atom in nine of ten, but about one magnetic run in fifty ended in another state."}, "notes": ["The hull is built from a list of measured and predicted phases of these elements, in the same method. Most of those were relaxed by a learned potential and then loosely by DFT, which in a few left the potential's cell as it was.", "In our tests the cohesive energies of 22 transition metals missed by 0.4 eV per atom on average, and a compound carries its elements' errors in proportion.", "The formation energy leaves out zero-point energy, which matters with so much hydrogen.", "An organic compound can lie far above the hull and still keep, since its bonds change only over high barriers.", "The groups are judged by their atoms' distances, and leave out bonds to metals.", "A label such as C1 counts that element's sites, in the structure's order.", "The formation energy is relative to fcc Ag, graphite, O₂ molecules, N₂ molecules, H₂ molecules, orthorhombic S₈ and F₂ molecules.", "Our list of phases has no other structure of this formula, so none was compared.", "r²SCAN+rVV10 puts Cu's and Ag's filled d levels too high, so such a compound's gap is typically 0.6 to 1.1 eV too narrow, and can close."], "structure": {"cell": {"a": 5.611, "b": 9.755, "c": 10.908, "alpha": 93.4, "beta": 96.98, "gamma": 105.44}, "sites": [["Ag", "2i", 0.1016, 0.4287, 0.4133], ["C", "2i", 0.0057, 0.0789, 0.5104], ["C", "2i", 0.0368, 0.2656, 0.9244], ["C", "2i", 0.1167, 0.3442, 0.7263], ["C", "2i", 0.1398, 0.6582, 0.0765], ["C", "2i", 0.1687, 0.2672, 0.8248], ["C", "2i", 0.1754, 0.5819, 0.1767], ["C", "2i", 0.2689, 0.1663, 0.5629], ["C", "2i", 0.4623, 0.0896, 0.1839], ["O", "2i", 0.2115, 0.2551, 0.2669], ["O", "2i", 0.3575, 0.7096, 0.6359], ["O", "2i", 0.4433, 0.6386, 0.8455], ["N", "2i", 0.0517, 0.5813, 0.2748], ["H", "2i", 0.0735, 0.2073, 1.0026], ["H", "2i", 0.052, 0.8816, 0.577], ["H", "2i", 0.1241, 0.9075, 0.4257], ["H", "2i", 0.2449, 0.6549, 0], ["H", "2i", 0.3114, 0.2113, 0.8247], ["H", "2i", 0.3064, 0.5177, 0.1794], ["H", "2i", 0.3408, 0.1263, 0.6468], ["H", "2i", 0.3998, 0.1686, 0.4963], ["S", "2i", 0.294, 0.3545, 0.6004], ["S", "2i", 0.4701, 0.2702, 0.2489], ["F", "2i", 0.3082, 0.9187, 0.8288], ["F", "2i", 0.3206, 0.0552, 0.0727], ["F", "2i", 0.3668, -0.0083, 0.2594]], "relaxed_in": "r²SCAN+rVV10", "before_relaxation": {"source": "a measured one from the Crystallography Open Database", "space_group": "P-1", "cell": {"a": 5.707, "b": 10.006, "c": 11.118, "alpha": 93.87, "beta": 96.24, "gamma": 104.65}, "sites": [["Ag", "2i", 0.0909, 0.4238, 0.4105], ["C", "2i", 0.0031, 0.077, 0.5125], ["C", "2i", 0.0212, 0.271, 0.9147], ["C", "2i", 0.1023, 0.3425, 0.7207], ["C", "2i", 0.1468, 0.6523, 0.0862], ["C", "2i", 0.1477, 0.2683, 0.8168], ["C", "2i", 0.1787, 0.5793, 0.1833], ["C", "2i", 0.2564, 0.1647, 0.5597], ["C", "2i", 0.4674, 0.0986, 0.183], ["O", "2i", 0.2336, 0.2615, 0.2707], ["O", "2i", 0.3525, 0.7138, 0.6391], ["O", "2i", 0.4319, 0.6404, 0.8391], ["N", "2i", 0.0583, 0.5811, 0.2806], ["H", "2i", 0.0488, 0.2217, 0.9804], ["H", "2i", 0.0548, 0.8896, 0.5621], ["H", "2i", 0.1064, 0.9137, 0.4284], ["H", "2i", 0.2374, 0.65, 0.0218], ["H", "2i", 0.2627, 0.2171, 0.8153], ["H", "2i", 0.2897, 0.5255, 0.1821], ["H", "2i", 0.3153, 0.1283, 0.6323], ["H", "2i", 0.3637, 0.1565, 0.4992], ["S", "2i", 0.2761, 0.3478, 0.5957], ["S", "2i", 0.4822, 0.2718, 0.2503], ["F", "2i", 0.3155, 0.9119, 0.8387], ["F", "2i", 0.3193, 0.0672, 0.0808], ["F", "2i", 0.3888, 0.0039, 0.2573]]}}, "values": {"formation_energy_eV_per_atom": -0.51, "energy_above_hull_meV_per_atom": 287, "cohesive_energy_eV_per_atom": 4.57, "band_gap_eV": 2.88, "gap_is_direct": true, "least_direct_gap_eV": 2.88, "density_g_per_cm3": 2.31, "volume_Å3_per_atom": 10.93, "magnetic_order": "none", "covalent_groups_of_non_metals_per_formula_unit": {"C14H16N2S2": 1, "CF3O3S": 2}, "dimensions_of_bonding": 2, "is_polar": false, "nearest_neighbours_Å": {"C–H": 1.08, "C–F": 1.34, "C–N": 1.34, "O–S": 1.45, "C–S": 1.78, "Ag–N": 2.23}, "neighbours": {"Ag": "1 N at 2.23 Å, 1 S at 2.43 Å, 2 O at 2.50 and 2.54 Å and 1 Ag at 2.81 Å [AgNSO₂, with angles of 90 to 155°]", "C1": "2 H at 1.09 Å (107° apart) and 2 C at 1.52 and 1.53 Å (C–C–C 110°)", "C2, C4 and C5": "1 H at 1.08 Å and 2 C at 1.38 to 1.39 Å (C–C–C 118 to 119°)", "C3": "1 N at 1.34 Å, 1 C at 1.39 Å (N–C–C 123°) and 1 S at 1.78 Å", "C6": "1 H at 1.08 Å, 1 N at 1.34 Å and 1 C at 1.38 Å (N–C–C 123°)", "C7": "2 H at 1.09 Å (108° apart), 1 C at 1.52 Å and 1 S at 1.82 Å (C–C–S 113°)", "C8": "3 F at 1.34 Å and 1 S at 1.85 Å", "O1 and O2": "1 S at 1.46 Å and 1 Ag at 2.50 to 2.54 Å (S–O–Ag 121 to 130°)", "O3": "1 S at 1.45 Å", "N": "2 C at 1.34 Å (118° apart) and 1 Ag at 2.23 Å", "H1, H2, H3, H4, H5, H6, H7 and H8": "1 C at 1.08 to 1.09 Å", "S1": "2 C at 1.78 and 1.82 Å (101° apart) and 1 Ag at 2.43 Å", "S2": "3 O (1 at 1.45 and 2 at 1.46 Å) and 1 C at 1.85 Å", "F1, F2 and F3": "1 C at 1.34 Å"}, "lowest_mixture_of_other_formulas": [{"formula": "NH4HF2", "space_group": "Pmna", "share_of_atoms": 0.308, "formation_energy_eV_per_atom": -1.183, "structure_is_from": "the Materials Project"}, {"formula": "C", "share_of_atoms": 0.269}, {"formula": "(H3O)F", "space_group": "Pnma", "share_of_atoms": 0.192, "formation_energy_eV_per_atom": -1.363, "structure_is_from": "the Materials Project"}, {"formula": "AgS2", "space_group": "Pa-3", "share_of_atoms": 0.115, "formation_energy_eV_per_atom": -0.093, "structure_is_by_analogy": true}, {"formula": "CO2", "space_group": "Pa-3", "share_of_atoms": 0.115, "formation_energy_eV_per_atom": -1.384, "structure_is_from": "the Materials Project"}], "energy_above_that_mixture_meV_per_atom": 287}, "measured": ["Measured at an unlisted temperature: a = 5.707 Å, b = 10.006 Å, c = 11.118 Å, α = 93.87°, β = 96.24° and γ = 104.65° (Inorganic Chemistry, 2003; COD 4312485). The relaxed volume is 6.4% smaller. In the measured cell, the relaxed fractional coordinates put every atom but H within 0.16 Å of its measured place, and every H within 0.33 Å. A measured place of H is often rough, above all where it was found with X-rays, which hardly see H and put it too near the atom that it is bonded to."], "notes_on_the_results": {"notes": ["DFT reaches this structure both by itself and after a learned potential has taken the relaxation's first steps. No distortion of lower symmetry was looked for, except any that an order of spins or orbitals brings, so the crystal may be unstable against one.", "Its volume ends 6% smaller than in the measured structure from which it began. The calculation leaves out thermal and zero-point expansion.", "Through its 2 O and 1 N, Ag shares corners with 2 S. Through its 3 O, S2 shares corners with 2 Ag. That count leaves out C and F.", "The strongest bonds, judged by their lengths, form layers, and the shortest contact between those is O–H at 2.15 Å. Between atoms other than H it is F–F at 2.89 Å.", "No moments survive from a start with parallel spins.", "The band gap is direct, at the zone-boundary point k = (0.5, −0.5, 0). Here k is in the reciprocal axes of the conventional cell."]}, "run_times": {"relaxation_and_ground_state": ["The learned potential PET-MAD, first guess at the structure, which DFT may not use (52 atoms): 31 s on 4 vCPUs (AMD EPYC).", "r²SCAN+rVV10 single point, 2 runs (52 atoms, 16 k-points, spin-polarised): 16 to 17 s each on 16 vCPUs (AMD EPYC).", "r²SCAN+rVV10 relaxation, 4 runs (52 atoms): from 23 s (12 k-points, 5 steps) to 43 s (16 k-points, 15 steps) on 16 vCPUs (AMD EPYC), summing to 2.2 min.", "r²SCAN+rVV10 single point with band energies, 3 runs (52 atoms, 16 k-points): from 12 s (bands at 15 k-points) to 31 s (bands at 82 k-points) on 16 vCPUs (AMD EPYC), summing to 66 s.", "Together these used 63 vCPU-minutes."]}}